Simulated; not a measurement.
{"formula": "Ni2RuPd", "space_group": "P4/mmm", "property": "electric field gradients and quadrupole couplings", "method": {"name": "r²SCAN", "program": "our DFT code", "known_error": "In our tests on 74 crystals, 83 quadrupole couplings of various elements lay typically 10% from the measured ones, and within 25% four times in five, though small ones can be far off."}, "notes": ["The gradients are for atoms at rest. Vzz is the tensor's principal value of largest size. A coupling is the size of eQVzz/h, for the isotope's tabulated quadrupole moment Q (Stone, IAEA, INDC(NDS)-0833, 2021).", "The gradient at Pd is what is left of large parts that cancel. In our repeats of gradients over 0.3 × 10²¹ V/m² that passed our other checks, our DFT code's and VASP's sizes differed by over a quarter at 3 of 36 sites of Pd and 12 of 55 of Pt.", "The gradient at Ni is less sure than the known error says. In our repeats of gradients over 0.3 × 10²¹ V/m² that passed our other checks, our DFT code's and VASP's sizes differed by over a quarter at 17 of 48 sites of Ni and 12 of 44 of Ir, against 4% of all others."], "caution": "Some of these results are doubtful; see the notes after them.", "values": {"sites": {"Ni": {"Vzz_1e21_V_per_m2": 0.59, "asymmetry": 0.0, "Vzz_axis": "along c", "isotope": "61Ni", "quadrupole_coupling_size_MHz": 2.31, "highest_NQR_line_MHz": 1.15}, "Ru": {"Vzz_1e21_V_per_m2": -0.4, "asymmetry": 0.0, "isotope": "101Ru", "quadrupole_coupling_size_MHz": 4.42, "highest_NQR_line_MHz": 1.33}, "Pd": {"Vzz_1e21_V_per_m2": 1.74, "asymmetry": 0.0, "isotope": "105Pd", "quadrupole_coupling_size_MHz": 27.8, "highest_NQR_line_MHz": 8.33}}}, "structure": {"cell": {"a": 2.626, "c": 7.169}, "sites": [["Ni", "2g", 0, 0, 0.2395], ["Ru", "1c", 0.5, 0.5, 0], ["Pd", "1d", 0.5, 0.5, 0.5]], "relaxed_in": "r²SCAN", "starting_structure": "a calculated one from the Alexandria database"}, "ground_state": {"method": "r²SCAN", "program": "our DFT code", "energy_above_hull_meV_per_atom": 109, "magnetic_order": "none"}, "notes_on_the_results": {"notes": ["By Löwdin's projections, Ni's d orbitals hold 8.78 electrons, and dxy + dx²−y² − (dxz + dyz)/2 − dz² is +0.05, with z along the axis of Vzz. These counts move charge from anions to cations, so they compare only between sites with like neighbours, and to about 0.03 electron. A positive imbalance makes Vzz more positive, but uneven p orbitals, which aren't counted, often outweigh it.", "At Ru and Pd, a coarser mesh of k-points may change the gradient by up to a quarter, or by 0.04 × 10²¹ V/m² where it is small."]}, "run_times": {"this_property": ["Our DFT code, r²SCAN single point with electric field gradients (4 atoms, 19,404 k-points): 11 s on 16 vCPUs (AMD EPYC).", "Our DFT code, r²SCAN single point with electric field gradients (4 atoms, 7,744 k-points): 31 s on 4 vCPUs (Intel Xeon).", "Our DFT code, r²SCAN single point (4 atoms, 4,332 k-points): 37 s on 4 vCPUs (Intel Xeon).", "Together these used 7.5 vCPU-minutes."]}}